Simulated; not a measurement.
{"formula": "K2Sn(BO3)2", "space_group": "R-3m", "property": "band gap under pressure", "method": {"name": "r²SCAN, from cells of slightly less and more volume with the shape and atoms relaxed, at 0 K", "program": "dft", "known_error": "In our tests of r²SCAN on nine mostly stiff crystals without moments, the gap's dE/d ln V was on average 1.0 eV from the measured one and its dE/dP 7 meV per GPa, though a soft crystal's error per GPa can be many times that."}, "notes": ["The slopes leave out spin–orbit coupling, which can change them.", "The remaining notes are on the crystal's structure and ground state.", "The gap in r²SCAN is typically 20 to 30% too narrow, by our tests."], "structure": {"cell": {"a": 5.203, "c": 17.606}, "sites": [["K", "6c", 0, 0, 0.2075], ["Sn", "3a", 0, 0, 0], ["B", "6c", 0, 0, 0.4005], ["O", "18h", 0.1528, 0.8472, 0.596]], "relaxed_in": "r²SCAN", "starting_structure": "a calculated one, made by putting other elements into a structure from the Materials Project or the Crystallography Open Database and relaxing it with the learned potential PET-OMat"}, "values": {"gap_slope_with_pressure_meV_per_GPa": 42.4, "gap_slope_with_log_volume_eV": -2.83, "least_direct_gap_slope_with_log_volume_eV": -2.83, "hydrostatic_bulk_modulus_GPa": 66.7}, "ground_state": {"method": "r²SCAN", "program": "dft", "energy_above_hull_meV_per_atom": 5, "band_gap_eV": 3.17, "band_gap_with_spin_orbit_eV": 3.17, "magnetic_order": "none"}, "notes_on_the_results": {"notes": ["With 2% less and more volume (steps of 0.02 in ln V), and the shape and atoms relaxed, the pressure changes by +1.41 and −1.25 GPa, which is a bulk modulus of 66.7 GPa. Each 1% of volume changes a by 0.11% and c by 0.78%.", "The r²SCAN gap changes by +58 meV when squeezed and by −56 meV when stretched, so dE/d ln V is −2.83 eV and dE/dP is 42.4 meV per GPa.", "The gap stays direct, so the least direct gap has nearly the same slope."]}, "run_times": {"this_property": ["r²SCAN relaxation in a fixed cell, 5 runs (11 atoms, 245 k-points): from 6 s (2 steps) to 10 s (5 steps) on 16 vCPUs (Intel Xeon), summing to 42 s.", "r²SCAN single point with band energies, 3 runs (11 atoms, 108 k-points, bands at 39 k-points): 10 s each on 4 vCPUs (Intel Xeon), summing to 30 s.", "Together these used 13 vCPU-minutes."]}}